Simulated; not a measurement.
{"property": "formation energy and charge levels of a defect in a 2D semiconductor or insulator", "host": "monolayer phosphorene (black phosphorus)", "formula": "P", "defect": "an adatom of Sb", "symbol": "Sb_ad", "series": ["Adatoms on monolayer phosphorene, with what is put in changing", "Monolayers with Sb as an adatom, with the host changing"], "method": "Plane-wave PAW DFT in our DFT code, on a free-standing monolayer that repeats only in its plane, with no symmetry and no vibrations. r²SCAN+rVV10 made 82 rough relaxations in a cell of 48 sites at one k-point, from different sites, remade bonds, random moves and net spins, and from the lowest neutral shapes among 120 relaxations in the learned potential PET-MAD and in another. r²SCAN+rVV10 relaxed the lowest few at each charge in the main cell of 144 sites at Γ, and HSE06, which has no dispersion here, relaxed the lowest few of those, and each charge's shape at the next. r²SCAN+rVV10 also tried HSE06's lowest. rev-vdW-DF2 relaxed only r²SCAN+rVV10's lowest, or failing that HSE06's. Each of these three functionals has its own lattice, which is held. Forces were brought under 0.025 eV/Å. The charges from −2 to +2 were tried. The screened hybrid is a single point on HSE06's structure. It is r²SCAN with a share of exact exchange that follows the sheet's calculated screening, from 7% at short range to 100% at long range. Spin–orbit coupling is only in the values that name it, which are single points with any moment along the normal. Each listed charge's lowest state in the main cell was tested by our DFT code's search for lower electronic states. A charged cell is corrected to a lone defect by our own form of the dielectric-slab correction (after Komsa and others, Phys. Rev. X 4, 031044), with r²SCAN+rVV10's static polarisabilities and the far atoms' potentials.", "lab_check_and_known_error": "This kind missed its lab check for levels, sites and ionisation energies, and passed it for the type of doping. The levels were measured by tunnelling in Mo and W dichalcogenides on substrates, while these sheets are free, and are themselves uncertain by 0.1 to 0.35 eV. With spin–orbit shifts added, HSE06's one-electron levels missed 21 measured depths by 0.30 eV on average (14% of the gap, against a mark of 10%), mostly by being shallower, and ordered 87% of clearly different pairs rightly. Its charge transition levels missed 12 by 0.29 eV (15%), the screened hybrid's by 0.27 (14%), and both ordered only 55% rightly. HSE06 had the measured type of doping in 24 of 26 cases, and the site, shape or spin in 10 of 14, some of them measured on thicker crystals, and two hosts' ionisation energies missed by 3% on average. Before doubtful measurements were set aside those were 25 of 29, 10 of 15 and, for three hosts, 6%. No formation energy was checked against a measurement. In r²SCAN+rVV10, and mostly in Mo and W dichalcogenides, a cell about twice as large moved formation energies and levels by 0.02 eV on average (under 1% of the mean energy or gap), though a shallow carrier's can move by 0.2. In that functional VASP repeated 49 formation energies to 0.02 eV on average (0.7% of their mean size), and 99 levels to under 0.01 eV (0.3% of the gap). In 59 cases from across this kind, a search with three times the starts found an HSE06 state that was over 0.1 eV lower (4% of a typical gap) at 10 of 195 charges, by up to 0.85 eV, though at none in a Mo or W dichalcogenide.", "definitions": "A defect counts as named while its guests stay near their sites and no other atom leaves its own by most of a bond. Other defects of the same atoms, such as swaps, weren't searched in full. Charge transition levels are thermodynamic, between the lowest shapes and spins found at each charge, and include the weakly screened energy of charging a sheet in vacuum. Of the band gaps, only the screened hybrid's and G₀W₀'s have that energy too, so a level just beyond another method's edge (a negative depth) can be inside a free sheet's gap. The screened hybrid's depths can be a few tenths of an eV too large, as its gap is mostly wider than G₀W₀'s and lacks spin–orbit coupling. A substrate or a dielectric would narrow the gap, and make donors and acceptors shallower. A carrier spreads over the cell if its mean weight on the outer half of the atoms is over 60% of that on all. A charge that is only such a carrier isn't counted, and a method that doesn't hold a charge has no value for its levels. A defect that is positive at mid-gap acts as a donor, and one that is negative as an acceptor, while a neutral one may still be a deep trap. There two charges are given where a level lies within 0.1 eV, and a neutral defect's spread carrier counts as given up. The screening length is 2π times the in-plane polarisability. One-electron levels are Kohn–Sham eigenvalues above that method's valence band, aligned by the far atoms with no charge correction. They're among the ten bands on either side of the last filled one, less those that spread over the cell. Without spin or spin–orbit coupling each holds two electrons. HSE06's solid reservoirs have r²SCAN+rVV10's cells, which are scaled to its own minimum unless they hold layers, chains or molecules. In a limit that is rich in one of the host's elements, the monolayer sets the other's, and no further compound is considered. A method in which the monolayer is unstable against its elements has no such limits. Heights count from the bent sheet, and nearest atoms are in Å from the defect's middle, with z along the normal. Moments are Hirshfeld's. A small v is a vacancy.", "notes": ["At the charge +2, r²SCAN+rVV10 didn't hold a further hole at the defect.", "At the charge -2, r²SCAN+rVV10 didn't hold a further electron at the defect.", "In HSE06 the charge -1 is stable over less than 0.15 eV, which is within the method's error."], "host_values": {"lattice_constants_Å": {"HSE06": [3.284, 4.583], "r²SCAN+rVV10": [3.288, 4.587], "rev-vdW-DF2": [3.309, 4.541]}, "bonds_in_HSE06_Å": {"P–P": [2.2, 2.23]}, "band_gap_eV": {"HSE06": 1.6, "screened hybrid": 2.15, "r²SCAN+rVV10": 1.03, "rev-vdW-DF2": 0.78, "r²SCAN+rVV10 with spin–orbit coupling": 1.03, "G₀W₀ from r²SCAN, on HSE06's structure": 2.18}, "valence_band_from_the_vacuum_eV": {"HSE06": -5.46, "screened hybrid": -5.76, "r²SCAN+rVV10": -5.2, "rev-vdW-DF2": -5.16, "r²SCAN+rVV10 with spin–orbit coupling": -5.2}, "static_screening_length_in_r²SCAN+rVV10_Å": 32.4}, "formation_energy_when_neutral_eV": {"from solid Sb (R-3m)": {"HSE06": 1.94, "r²SCAN+rVV10": 1.86, "rev-vdW-DF2": 1.69}}, "energy_released_as_the_free_neutral_atom_joins_the_sheet_eV": {"HSE06": 0.56, "r²SCAN+rVV10": 0.93, "rev-vdW-DF2": 1.23}, "charge_with_the_Fermi_level_at_mid_gap": {"HSE06": "+1 or 0", "screened hybrid": "0", "r²SCAN+rVV10": "0", "rev-vdW-DF2": "0"}, "charges_stable_within_the_gap": {"HSE06": [1, 0, -1], "screened hybrid": [1, 0, -1]}, "charge_transition_levels": [{"transition": "(+1/0)", "from_the_vacuum_eV": {"HSE06": -4.74, "screened hybrid": -4.81, "r²SCAN+rVV10": -4.83, "rev-vdW-DF2": -4.89, "r²SCAN+rVV10 with spin–orbit coupling": -4.83}, "above_the_valence_band_eV": {"HSE06": 0.72, "screened hybrid": 0.95, "r²SCAN+rVV10": 0.36, "rev-vdW-DF2": 0.26, "r²SCAN+rVV10 with spin–orbit coupling": 0.36}, "below_the_conduction_band_eV": {"HSE06": 0.88, "screened hybrid": 1.2, "r²SCAN+rVV10": 0.67, "rev-vdW-DF2": 0.52, "r²SCAN+rVV10 with spin–orbit coupling": 0.67}}, {"transition": "(0/-1)", "from_the_vacuum_eV": {"HSE06": -3.97, "screened hybrid": -3.99, "r²SCAN+rVV10": -4.06, "rev-vdW-DF2": -4.19, "r²SCAN+rVV10 with spin–orbit coupling": -4.06}, "above_the_valence_band_eV": {"HSE06": 1.48, "screened hybrid": 1.77, "r²SCAN+rVV10": 1.14, "rev-vdW-DF2": 0.97, "r²SCAN+rVV10 with spin–orbit coupling": 1.14}, "below_the_conduction_band_eV": {"HSE06": 0.11, "screened hybrid": 0.38, "r²SCAN+rVV10": -0.11, "rev-vdW-DF2": -0.19, "r²SCAN+rVV10 with spin–orbit coupling": -0.1}}], "agreement_of_the_methods": "HSE06, r²SCAN+rVV10 and rev-vdW-DF2 agree on the sign of the formation energy from the elements, and span 0.25 eV, or 13% of the largest. HSE06, screened hybrid, r²SCAN+rVV10 and rev-vdW-DF2 agree on its charge at mid-gap, though a level lies close to there. From the vacuum, the 4 functionals' (+1/0) levels span 0.15 eV, or 9% of HSE06's gap. From the vacuum, the 4 functionals' (0/-1) levels span 0.22 eV, or 14% of HSE06's gap.", "states": [{"charge": 1, "method": "HSE06", "net_spin_μB": 0, "structure": "One Sb lies 1.73 Å beyond the sheet's outer plane of atoms, bridging two atoms, with 2 P at 2.52 Å.", "Bader_charges_e": ["Sb +0.44"], "one_electron_levels_in_the_gap_eV": {"HSE06": ["1.30: empty, 90% on P, 10% on Sb", "1.50: empty, 97% on P"], "r²SCAN+rVV10 with spin–orbit coupling": ["0.82 (×2): empty", "0.98 (×2): empty"]}, "charge_correction_eV": 0.64, "nearest_atoms": ["Sb 0.00 0.00 2.71", "P 0.68 1.61 0.90", "P -0.68 -1.59 0.88", "P -2.54 1.63 1.00", "P 2.54 -1.61 0.98"]}, {"charge": 0, "method": "HSE06", "net_spin_μB": 1, "structure": "One Sb lies 1.73 Å beyond the sheet's outer plane of atoms, bridging two atoms, with 2 P at 2.45 and 2.64 Å. The sheet bends by 0.3 Å across the cell.", "largest_moments_μB": ["Sb 0.26", "P 0.15", "P 0.12", "P 0.07", "P 0.06"], "Bader_charges_e": ["Sb +0.28"], "one_electron_levels_in_the_gap_eV": {"HSE06": ["0.17: up, filled, 58% on P, 42% on Sb", "0.70: up, filled, 77% on P, 23% on Sb", "0.26: down, filled, 55% on P, 45% on Sb", "1.38: down, empty, 86% on P, 14% on Sb"], "r²SCAN+rVV10 with spin–orbit coupling": ["0.05: filled", "0.09: filled", "0.57: filled", "0.91: empty"]}, "nearest_atoms": ["Sb 0.00 0.00 2.99", "P 0.53 1.53 1.15", "P -0.99 -1.79 1.33", "P 2.28 -1.80 1.34", "P -2.71 1.47 1.29"]}, {"charge": -1, "method": "HSE06", "net_spin_μB": 0, "structure": "One Sb lies 1.71 Å beyond the sheet's outer plane of atoms, bridging two atoms, with 2 P at 2.39 and 2.71 Å. The sheet bends by 0.4 Å across the cell.", "Bader_charges_e": ["Sb +0.15"], "one_electron_levels_in_the_gap_eV": {"HSE06": ["0.64: filled, 61% on P, 39% on Sb", "0.78: filled, 75% on P, 25% on Sb"], "r²SCAN+rVV10 with spin–orbit coupling": ["0.47 (×2): filled", "0.62 (×2): filled"]}, "charge_correction_eV": 0.58, "nearest_atoms": ["Sb 0.00 0.00 3.07", "P 0.17 1.43 1.16", "P -1.42 -1.83 1.67", "P 1.86 -1.94 1.53", "P -1.50 2.88 1.21", "P 0.18 -3.40 1.47", "P -3.09 1.33 1.36", "P 0.17 0.33 -0.75"]}], "run_times": ["r²SCAN+rVV10 single point in our DFT code (48 atoms): 12 s on 4 vCPUs (AMD EPYC).", "r²SCAN+rVV10 rough relaxations of the search, up to eight in turn, in our DFT code, 16 runs (49 atoms): 38 to 6,778 s each on 4 vCPUs (AMD EPYC, Intel Xeon).", "relaxations with a learned potential, and not DFT (49 atoms): 8 s on one shared H100.", "relaxations with the learned potential PET-MAD, and not DFT (49 atoms): 117 s on 16 vCPUs (AMD EPYC).", "r²SCAN+rVV10 single point in our DFT code, 5 runs (144 to 145 atoms): 32 to 134 s each on 16 vCPUs (AMD EPYC).", "r²SCAN+rVV10 relaxation in our DFT code, 6 runs (145 atoms): 135 to 367 s each on 16 vCPUs (AMD EPYC, Intel Xeon).", "HSE06 single point in our DFT code (144 atoms): 13 s on one H200.", "HSE06 relaxation in our DFT code, 5 runs (145 atoms): 17 to 23 s each on one H200.", "HSE06 search for a lower electronic state in our DFT code, 3 runs (145 atoms): 24 to 34 s each on one H200.", "r²SCAN+rVV10 search for a lower electronic state in our DFT code, 3 runs (145 atoms): 116 to 389 s each on 16 vCPUs (AMD EPYC, Intel Xeon).", "screened hybrid single point in our DFT code (144 atoms): 35 s on one H200.", "screened hybrid single point with a search for a lower electronic state in our DFT code, 3 runs (145 atoms): 39 to 88 s each on one H200.", "rev-vdW-DF2 single point in our DFT code (144 atoms): 20 s on 16 vCPUs (AMD EPYC).", "rev-vdW-DF2 relaxation with a search for a lower electronic state in our DFT code, 3 runs (145 atoms): 107 to 206 s each on 16 vCPUs (AMD EPYC).", "r²SCAN+rVV10 spin–orbit single point in our DFT code (144 atoms): 10 s on one H100.", "r²SCAN+rVV10 spin–orbit single point with a search for a lower electronic state in our DFT code, 3 runs (145 atoms): 13 to 22 s each on one H200."]}